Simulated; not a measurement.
{"formula": "Y6Pt2Se3S", "space_group": "C2/m", "property": "band gap", "method": {"name": "HSE06, without phonons or spin–orbit coupling, but for the values that name the coupling", "program": "dft", "known_error": "In our tests HSE06 closed several narrow gaps, of up to 0.3 eV, and an optical one of 0.75 eV. A zero can also be false where the real crystal has a lower symmetry."}, "notes": ["The calculation keeps the crystal's symmetry, so it could miss a gap that needs orbitals or charges to order, or atoms to pair."], "structure": {"cell": {"a": 6.96, "b": 12.079, "c": 7.281, "beta": 108.48}, "sites": [["Y", "4i", 0.2375, 0, 0.2329], ["Y", "8j", 0.2473, 0.3301, 0.231], ["Pt", "4g", 0, 0.1672, 0], ["Se", "2c", 0, 0, 0.5], ["Se", "4h", 0, 0.3374, 0.5], ["S", "2b", 0, 0.5, 0]], "relaxed_in": "r²SCAN", "starting_structure": "a calculated one from the Alexandria database"}, "values": {"band_gap_eV": 0.0, "band_gap_with_spin_orbit_eV": 0.0}, "ground_state": {"method": "r²SCAN", "program": "dft", "energy_above_hull_meV_per_atom": 28, "band_gap_eV": 0.0, "band_gap_with_spin_orbit_eV": 0.0, "magnetic_order": "none"}, "notes_on_the_results": {"notes": ["When HSE06 is made self-consistent with spin–orbit coupling, there is still no gap."]}, "run_times": {"this_property": ["HSE06 single point with band energies (12 atoms, 4×4×4 k-mesh, bands at 9 k-points): 48 s on 16 vCPUs (Intel Xeon).", "HSE06 single point (12 atoms, 4×4×4 k-mesh): 19 s on 16 vCPUs (AMD EPYC).", "r²SCAN+SOC single point with band energies (12 atoms, 100 k-points, with a search for the band edges over many further k-points): 41 s on 16 vCPUs (AMD EPYC).", "HSE06+SOC single point with band energies (12 atoms, 4×4×4 k-mesh, bands at 2 k-points): 4.1 min on 32 vCPUs (AMD EPYC).", "Together these used 2.7 vCPU-hours."]}}